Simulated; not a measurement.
{"material": "amorphous SiO₂/largely crystalline HfO₂ with an oxide layer of 50% Sm and 50% V", "family": "dipole layers between amorphous silica and largely crystalline hafnia", "design": {"dopant": "Sm", "codopant": "V", "share": 50}, "added_cations_1e14_per_cm2": {"Sm": 3.63, "V": 3.63}, "method": "Learned potentials made this structure. NEP89 quenched the two films, and PET-MAD relaxed them, and then, with every mass set to 25 u, melted the middle of the stack at 5000 K, held it at 3200 K for 4.5 ps, cooled it to 1400 K in 9 ps and then to 100 K, and relaxed it. r²SCAN in our DFT code at 500 eV (PAW, Γ point, dipole correction) then relaxed it for up to 12 steps, towards 0.12 eV/Å. Atoms tagged 0 stayed where the potentials put them, and those tagged 2 moved as one body. The undoped stacks' and crystalline oxides' values were calculated beforehand in our DFT code, with the same PAW files. A threshold shift is the vacuum step of a blank, which is the same stack with a layer of HfO₂, less this stack's. The learned potential is poor for open 4f shells, so it melted Y in place of Sm, and only the DFT relaxation tells the two apart. There Sm is trivalent, with its 4f electrons held in the core, so their levels are left out of the gap.", "check_against_measurements": "This method missed its check: for six elements, differences between mean shifts were 0.32 V off, where 0.25 was allowed and predicting no change gives 0.44. That supports a large change's direction, and not its size. The other quantities are unchecked. No measured shift was compared for Sm. No measured shift was compared for V.", "limits": "There is no silicon channel, gate metal or fixed charge, and the layer was put at the interface by hand. The potentials have no explicit long-range electrostatics. PET-MAD's energies favour large dipoles more than r²SCAN's do, so it probably exaggerates differences between layers. The slab's free faces can set its gap. The melt's height is fixed by an assumed volume for each oxide, which the added thickness mostly repeats.", "note": "This is one small glass. Its step scatters from glass to glass by 0.6 to 1.2 V, depending on the layer, so only the mean of many is a prediction. A state's shares are as our DFT code divides it among the atoms, and another division would give other shares.", "caution": "Some of these results are doubtful; see the notes after them.", "zero_of_the_shifts": "The blank only adds HfO₂ to HfO₂, which should shift nothing, yet its vacuum step lies 0.26 ± 0.05 V from that of the stack with no layer, for an unknown cause. So the zero of these shifts is unsure by about that much, and those from the blank were mostly more negative than the measured ones. This layer's mean shift is negative from the blank and positive from the stack with no layer, so the calculation doesn't show which way it moves a threshold.", "threshold_shift_of_all_cells_V": {"mean": -0.241, "standard_error": 0.066, "cells": 127, "mean_from_the_stack_with_no_layer": 0.026}, "r2SCAN": {"vacuum_step_hafnia_less_silica_eV": -0.589, "slab_gap_eV": 2.618, "highest_filled_state_shares": {"O": 0.95, "Si": 0.0, "Hf": 0.05, "V": 0.0, "Sm": 0.0}, "lowest_empty_state_shares": {"O": 0.29, "Si": 0.0, "Hf": 0.02, "V": 0.68, "Sm": 0.01}, "threshold_shift_V": -1.266, "largest_force_left_eV_per_angstrom": 0.065, "dopants": {"Sm": {"effective_coordination_number": 5.31, "oxygen_bond_angstrom": 2.292, "share_of_its_oxygens_on_Si": 0.32, "share_of_its_oxygens_on_Hf": 0.45}, "V": {"effective_coordination_number": 3.86, "oxygen_bond_angstrom": 1.712, "share_of_its_oxygens_on_Si": 0.07, "share_of_its_oxygens_on_Hf": 0.53}}, "Si_O_Si_bridges": 45, "oxygens_on_one_Si": 6, "O_O_bonds": 0}, "structure_from_the_learned_potentials": {"cell_angstrom": [10.5, 10.5, 30.0], "elements": "O O O O O O O O O O Si O O Si O Si O Si Si Si O O Si O Si Si O O O O O O O O O Si Si Si Si O O O O Si Si Si Si O O O O O O Si O Si Si Si O Si Si O O O Si O O O O O O O Hf O O Hf O O O Hf Hf O Hf O Hf Hf Hf Hf O Hf O O Hf O O O Hf Hf Hf O O O O O O O O O O O O Hf Hf O Hf Hf O O O Hf O O Hf O O O O O Hf O O O O O O Hf O O Hf O O O O Hf V O O O O V O O O O O Sm O O O O O V Sm V Sm O Sm O", "tags": "000000101001100110010111001110000001011111110011010100101011101010111111111211222211112211212122112222211112221211221211111121212122122122112222111111111111111111111111", "positions_angstrom": [[5.554, 1.892, 6.358], [6.562, 4.452, 5.85], [10.26, 9.547, 7.796], [0.335, 1.472, 8.914], [4.855, 10.169, 7.723], [3.696, 0.195, 5.382], [9.228, 3.432, 12.23], [0.95, 10.071, 5.469], [9.499, 6.528, 13.006], [6.982, 8.707, 7.824], [5.445, 3.518, 6.653], [0.724, 8.527, 12.461], [4.788, 0.874, 11.384], [2.313, 3.588, 6.286], [0.058, 5.784, 8.061], [3.308, 7.988, 9.512], [1.672, 6.051, 12.79], [0.138, 5.9, 6.447], [1.889, 1.726, 8.518], [2.41, 8.469, 12.32], [4.656, 7.613, 8.628], [2.041, 7.389, 8.721], [0.304, 6.022, 13.795], [7.932, 3.942, 10.029], [2.177, 0.62, 5.842], [10.296, 10.442, 9.124], [6.893, 4.991, 12.284], [2.583, 10.138, 11.974], [6.647, 2.592, 11.913], [8.821, 9.131, 5.765], [3.919, 3.954, 6.195], [5.776, 3.847, 8.242], [0.394, 7.495, 6.097], [2.238, 0.575, 7.451], [6.264, 9.827, 5.582], [6.115, 1.135, 12.287], [7.304, 8.705, 6.21], [3.429, 0.331, 10.743], [0.971, 6.281, 9.308], [1.518, 3.557, 12.112], [8.705, 0.077, 9.569], [5.922, 5.583, 10.028], [3.535, 9.592, 9.686], [2.3, 4.945, 11.732], [7.601, 5.665, 6.293], [6.919, 4.729, 9.046], [7.717, 9.803, 10.592], [2.851, 8.461, 13.834], [7.612, 5.646, 7.915], [3.022, 7.609, 11.094], [9.173, 5.46, 5.846], [8.624, 8.58, 11.284], [2.057, 3.175, 7.834], [10.387, 9.056, 6.253], [0.44, 9.564, 10.299], [5.102, 0.3, 6.239], [5.448, 5.654, 11.582], [5.566, 8.991, 8.588], [1.833, 5.219, 10.171], [10.236, 8.33, 11.156], [7.759, 3.721, 11.65], [7.103, 7.134, 5.756], [5.547, 7.092, 12.241], [1.957, 2.213, 5.42], [0.167, 3.257, 13.04], [1.336, 4.87, 5.936], [6.262, 9.362, 10.023], [7.237, 4.915, 17.36], [3.958, 4.925, 11.78], [10.444, 6.98, 10.338], [2.748, 1.528, 9.888], [7.347, 0.186, 11.866], [4.758, 2.858, 18.909], [3.475, 5.662, 15.648], [8.383, 7.02, 20.99], [1.339, 7.286, 23.085], [3.478, 9.382, 19.676], [0.924, 1.312, 17.03], [8.338, 5.921, 24.561], [10.089, 4.622, 24.19], [4.841, 2.037, 23.088], [4.841, 5.918, 24.558], [10.13, 5.91, 20.437], [8.309, 1.956, 21.04], [9.402, 0.779, 16.774], [4.917, 7.987, 19.236], [6.587, 9.87, 24.187], [6.592, 4.625, 24.188], [1.072, 4.61, 20.341], [6.814, 0.65, 20.471], [6.587, 8.398, 22.796], [3.434, 1.274, 18.218], [1.338, 2.036, 23.09], [1.172, 7.234, 21.005], [1.338, 8.726, 24.61], [8.337, 0.668, 24.565], [10.317, 8.111, 16.633], [10.012, 0.806, 20.453], [10.087, 9.872, 24.188], [3.09, 3.147, 22.804], [10.089, 3.148, 22.802], [8.336, 8.727, 24.608], [4.842, 3.478, 24.615], [1.766, 8.321, 17.251], [1.212, 1.805, 21.046], [5.154, 7.062, 20.991], [3.168, 2.972, 20.123], [4.835, 0.668, 24.56], [10.089, 8.397, 22.798], [3.089, 8.399, 22.798], [4.899, 1.376, 20.75], [8.338, 7.286, 23.083], [2.953, 5.008, 20.353], [1.109, 10.095, 19.938], [4.838, 7.286, 23.084], [3.09, 4.622, 24.19], [9.422, 1.664, 18.725], [1.34, 5.917, 24.559], [9.614, 9.618, 17.927], [6.759, 5.675, 20.534], [10.333, 7.171, 18.79], [6.727, 6.869, 18.978], [1.708, 8.251, 19.328], [3.152, 6.776, 19.292], [8.34, 3.479, 24.615], [6.272, 9.534, 19.355], [10.086, 5.869, 22.603], [8.515, 4.668, 19.802], [8.339, 2.035, 23.09], [7.411, 9.102, 14.18], [1.338, 3.475, 24.618], [3.081, 0.62, 22.604], [5.168, 9.386, 15.673], [3.089, 5.871, 22.604], [10.084, 0.619, 22.605], [2.852, 0.841, 20.358], [4.838, 8.726, 24.611], [6.586, 0.62, 22.604], [8.185, 3.267, 18.254], [5.2, 4.508, 19.984], [1.336, 0.667, 24.562], [6.59, 5.87, 22.6], [6.592, 3.148, 22.801], [3.087, 9.873, 24.188], [3.503, 4.283, 16.587], [6.563, 6.355, 15.217], [5.844, 0.918, 13.857], [8.278, 7.481, 16.893], [5.129, 7.279, 17.269], [2.519, 1.385, 16.688], [4.996, 3.537, 16.96], [8.53, 9.954, 20.621], [2.942, 4.477, 18.156], [0.3, 1.764, 13.594], [10.246, 9.782, 15.452], [3.493, 7.885, 15.829], [8.823, 2.693, 16.532], [2.653, 2.907, 15.822], [0.485, 6.895, 15.158], [7.482, 0.311, 16.265], [2.757, 0.163, 15.562], [6.806, 6.484, 16.857], [8.273, 8.417, 19.151], [6.471, 10.18, 15.03], [7.442, 7.101, 13.312], [0.167, 4.431, 14.165], [1.191, 10.428, 14.0], [6.654, 2.102, 18.884]]}, "structure_after_r2SCAN": {"cell_angstrom": [10.5, 10.5, 30.0], "elements": "O O O O O O O O O O Si O O Si O Si O Si Si Si O O Si O Si Si O O O O O O O O O Si Si Si Si O O O O Si Si Si Si O O O O O O Si O Si Si Si O Si Si O O O Si O O O O O O O Hf O O Hf O O O Hf Hf O Hf O Hf Hf Hf Hf O Hf O O Hf O O O Hf Hf Hf O O O O O O O O O O O O Hf Hf O Hf Hf O O O Hf O O Hf O O O O O Hf O O O O O O Hf O O Hf O O O O Hf V O O O O V O O O O O Sm O O O O O V Sm V Sm O Sm O", "tags": "000000101001100110010111001110000001011111110011010100101011101010111111111211222211112211212122112222211112221211221211111121212122122122112222111111111111111111111111", "positions_angstrom": [[5.554, 1.892, 6.358], [6.562, 4.452, 5.85], [10.26, 9.547, 7.796], [0.335, 1.472, 8.914], [4.855, 10.169, 7.723], [3.696, 0.195, 5.382], [9.254, 3.524, 12.242], [0.95, 10.071, 5.469], [9.603, 6.644, 13.018], [6.982, 8.707, 7.824], [5.445, 3.518, 6.653], [0.787, 8.561, 12.462], [4.829, 0.909, 11.353], [2.313, 3.588, 6.286], [0.058, 5.784, 8.061], [3.31, 8.004, 9.502], [1.744, 6.099, 12.808], [0.138, 5.9, 6.447], [1.889, 1.726, 8.518], [2.464, 8.511, 12.314], [4.656, 7.613, 8.628], [2.036, 7.408, 8.715], [0.39, 6.114, 13.824], [7.945, 3.956, 10.022], [2.177, 0.62, 5.842], [10.296, 10.442, 9.124], [6.899, 5.005, 12.275], [2.631, 10.172, 11.945], [6.698, 2.606, 11.908], [8.821, 9.131, 5.765], [3.919, 3.954, 6.195], [5.776, 3.847, 8.242], [0.394, 7.495, 6.097], [2.238, 0.575, 7.451], [6.264, 9.827, 5.582], [6.146, 1.157, 12.28], [7.304, 8.705, 6.21], [3.471, 0.354, 10.719], [0.972, 6.298, 9.31], [1.53, 3.612, 12.144], [8.704, 0.078, 9.558], [5.933, 5.597, 10.02], [3.561, 9.607, 9.667], [2.326, 4.982, 11.738], [7.601, 5.665, 6.293], [6.919, 4.729, 9.046], [7.73, 9.798, 10.589], [2.952, 8.508, 13.808], [7.612, 5.646, 7.915], [3.041, 7.634, 11.08], [9.173, 5.46, 5.846], [8.65, 8.6, 11.296], [2.057, 3.175, 7.834], [10.387, 9.056, 6.253], [0.446, 9.568, 10.297], [5.102, 0.3, 6.239], [5.469, 5.672, 11.576], [5.566, 8.991, 8.588], [1.84, 5.245, 10.18], [10.263, 8.339, 11.189], [7.783, 3.752, 11.648], [7.103, 7.134, 5.756], [5.554, 7.111, 12.233], [1.957, 2.213, 5.42], [0.176, 3.35, 13.078], [1.336, 4.87, 5.936], [6.275, 9.346, 10.022], [7.288, 4.959, 17.491], [3.979, 4.942, 11.765], [10.452, 6.999, 10.342], [2.768, 1.542, 9.874], [7.356, 0.19, 11.853], [4.856, 2.899, 19.017], [3.715, 5.592, 15.701], [8.496, 7.046, 21.12], [1.454, 7.335, 23.209], [3.555, 9.416, 19.827], [1.013, 1.347, 17.056], [8.454, 5.97, 24.685], [10.204, 4.67, 24.314], [4.957, 2.086, 23.212], [4.957, 5.967, 24.681], [10.257, 5.958, 20.552], [8.423, 2.044, 21.151], [9.482, 0.843, 16.842], [5.004, 8.034, 19.373], [6.702, 9.919, 24.311], [6.707, 4.674, 24.312], [1.225, 4.694, 20.392], [6.917, 0.727, 20.595], [6.703, 8.446, 22.919], [3.515, 1.298, 18.34], [1.453, 2.084, 23.213], [1.265, 7.316, 21.123], [1.453, 8.775, 24.734], [8.452, 0.717, 24.688], [10.411, 8.162, 16.71], [10.125, 0.893, 20.575], [10.202, 9.921, 24.312], [3.205, 3.196, 22.927], [10.204, 3.196, 22.926], [8.451, 8.776, 24.731], [4.958, 3.527, 24.738], [1.83, 8.367, 17.355], [1.323, 1.863, 21.168], [5.247, 7.084, 21.112], [3.276, 3.022, 20.251], [4.951, 0.717, 24.684], [10.204, 8.446, 22.922], [3.204, 8.448, 22.922], [5.002, 1.442, 20.862], [8.454, 7.334, 23.206], [3.106, 5.066, 20.466], [1.189, 10.169, 19.999], [4.953, 7.335, 23.207], [3.205, 4.67, 24.314], [9.509, 1.685, 18.808], [1.455, 5.966, 24.682], [9.72, 9.662, 17.958], [6.879, 5.709, 20.661], [10.447, 7.201, 18.892], [6.796, 6.884, 19.097], [1.795, 8.306, 19.439], [3.247, 6.816, 19.374], [8.455, 3.527, 24.738], [6.33, 9.598, 19.527], [10.202, 5.918, 22.726], [8.638, 4.733, 19.898], [8.454, 2.084, 23.214], [7.542, 9.236, 14.191], [1.454, 3.524, 24.741], [3.197, 0.669, 22.727], [5.296, 9.4, 15.652], [3.204, 5.919, 22.727], [10.2, 0.668, 22.728], [2.954, 0.888, 20.49], [4.954, 8.775, 24.735], [6.701, 0.669, 22.727], [8.292, 3.311, 18.369], [5.338, 4.527, 20.103], [1.451, 0.716, 24.686], [6.706, 5.919, 22.724], [6.707, 3.197, 22.924], [3.203, 9.922, 24.312], [3.725, 4.214, 16.636], [6.589, 6.375, 15.329], [5.878, 0.964, 13.853], [8.377, 7.483, 16.95], [5.255, 7.384, 17.381], [2.634, 1.383, 16.798], [5.19, 3.425, 16.994], [8.634, 10.049, 20.766], [3.24, 4.446, 18.243], [0.284, 1.874, 13.67], [10.308, 9.821, 15.514], [3.555, 7.888, 15.882], [8.927, 2.77, 16.636], [2.797, 2.873, 15.883], [0.637, 6.978, 15.182], [7.55, 0.395, 16.311], [2.89, 0.123, 15.717], [6.886, 6.526, 16.968], [8.374, 8.473, 19.273], [6.564, 10.269, 15.05], [7.468, 7.148, 13.392], [0.189, 4.532, 14.193], [1.288, 10.52, 14.064], [6.763, 2.148, 18.995]]}, "notes_on_the_results": {"known_limit": "Where our DFT code holds a lanthanide's 4f shell in the core, it uses pslibrary's PAW files with an added f projector. That projector was set by agreement with VASP, so a repeat in VASP isn't wholly independent. "}, "run_times": ["melt and quench of 2 cells with the learned potential PET-MAD, 64 runs (168 atoms): 2,203 to 5,305 s each on 4 vCPUs (AMD EPYC, Intel Xeon).", "r²SCAN relaxation in our DFT code, 128 runs (168 atoms): 153 to 782 s each on 16 vCPUs (AMD EPYC, Intel Xeon).", "HSE06 single point in our DFT code, 4 runs (168 atoms): 536 to 917 s each on 16 vCPUs (AMD EPYC)."]}